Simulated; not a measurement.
{"formula": "Pd8Cu2Sb", "space_group": "C2/m", "property": "Bader charges", "method": {"name": "r²SCAN, with Bader's analysis of the density", "program": "our DFT code", "known_error": "In our tests on over 100 crystals, our DFT code's and VASP's mean charges of an element differed by 0.01 e in the median, and by about 0.3 e at most, in perchlorates, where our DFT code's match a calculation with all the electrons."}, "notes": ["A Bader charge is not an oxidation state: in a salt it's usually smaller, and in an alloy it also counts how the atoms share the space.", "Our own script averages the atoms' charges, and gives any maximum of the density on a bond between two like atoms of a non-metal or metalloid to those atoms.", "Electrons between the atoms, as in an electride, count as an atom's unless the density has a maximum there.", "The values leave out spin–orbit coupling."], "structure": {"cell": {"a": 13.815, "b": 4.025, "c": 6.069, "beta": 105.38}, "sites": [["Pd", "4i", 0.0977, 0, 0.4614], ["Pd", "4i", 0.1817, 0, 0.9192], ["Pd", "4i", 0.3535, 0, 0.7965], ["Pd", "4i", 0.4539, 0, 0.2696], ["Cu", "4i", 0.2743, 0, 0.3601], ["Sb", "2a", 0, 0, 0]], "relaxed_in": "r²SCAN", "starting_structure": "a calculated one from the Alexandria database"}, "values": {"mean_charges_e": {"Pd": -0.16, "Cu": 0.27, "Sb": 0.73}, "mean_basin_volumes_Å3": {"Pd": 15.5, "Cu": 11.4, "Sb": 16.2}}, "ground_state": {"method": "r²SCAN", "program": "our DFT code", "energy_above_hull_meV_per_atom": 15, "magnetic_order": "none"}, "run_times": {"this_property": ["Our DFT code, r²SCAN single point with Bader charges (11 atoms, 600 k-points): 21 s on 16 vCPUs (AMD EPYC)."]}}